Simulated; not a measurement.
{"formula": "Lu2Ta2O7", "space_group": "Fd-3m", "property": "surface energy and work function", "of": {"face": "(1 0 0)", "terminations": ["3 O (out of 5 O), with O at 0.27 Å beneath it as cut", "2 O (out of 5 O), with O at 0.27 Å beneath it as cut"]}, "method": {"name": "r²SCAN on a slab", "program": "dft", "known_error": "In our r²SCAN tests, work functions were 0.2 eV too low on average and up to 0.7 (37 faces of 16 crystals), and five elements' mean surface energies within 21% of measurement; compounds' are untested."}, "notes": ["The surface stress is rough: in our test on one face of a metal, it went from 0.8 to 1.9 N/m with the mesh and the thickness.", "The cut shares one plane's atoms unevenly between the two sides, and a face that ends in a whole plane can have very different values.", "The cut breaks 19.4 Lu–O (2.20 to 2.36 Å) and 7.8 Ta–O (2.05 Å) bonds per nm², for the two new faces together.", "The slab's two sides differ, so its energy and stress are their means, and any pair of numbers is in the order of the terminations.", "The slab is bare and stoichiometric. A learned potential (PET-OMat) chose its cut and starting positions, from which r²SCAN relaxed it, with its middle held. A reconstruction may have been missed, and no other thickness was tried.", "The values leave out spin–orbit coupling."], "caution": "Some of these results are doubtful; see the notes after them.", "structure": {"origin_choice": 2, "cell": {"a": 10.145}, "sites": [["Lu", "16c", 0, 0, 0], ["Ta", "16d", 0.5, 0.5, 0.5], ["O", "8a", 0.125, 0.125, 0.125], ["O", "48f", 0.4015, 0.125, 0.125]], "relaxed_in": "r²SCAN", "starting_structure": "a guess, made by putting other elements into another crystal's structure, and relaxing or resizing it with learned potentials", "slab": {"atoms": 66, "thickness_A": 15.2, "surface_cell": {"a": 7.17, "b": 7.17, "gamma": 90.0}}}, "values": {"mean_surface_energy_J_per_m2": null, "work_function_eV": [4.31, 4.56], "mean_tensile_surface_stress_averaged_over_directions_N_per_m": 1.1, "outer_atoms_move_out_from_slab_middle_A": [{"O": {"least": -0.24, "greatest": -0.07}}, {"O": -0.21}]}, "ground_state": {"method": "r²SCAN", "program": "dft", "energy_above_hull_meV_per_atom": 126, "magnetic_order": "none"}, "notes_on_the_results": {"notes": ["Relaxed in a learned potential, the crystal would itself distort in this face's cell. That may have lowered the surface energy by up to 0.31 J/m², so it isn't given as a value. The slab's free planes may have distorted too, so its other values are less sure.", "The slab has a gap of 0.15 eV, at whose middle the Fermi level is taken.", "Another cut of this face, which the learned potential puts about as low or lower, wasn't calculated to the end or failed a check.", "The remaining notes are on the crystal's structure and ground state.", "The ground state's bands, in r²SCAN, touch or overlap only slightly, and that functional can close a real gap."]}, "run_times": {"this_property": ["The learned potential PET-OMat, first guess at the structure, which DFT may not use (22 atoms): 9 s on 4 vCPUs (AMD EPYC).", "The learned potential PET-OMat, screening and relaxations of candidate slabs, 4 runs: from 86 s (at most 112 atoms, 1 face) to 4.3 min (at most 112 atoms, 7 faces) on 16 vCPUs (Intel Xeon), summing to 13 min.", "r²SCAN relaxation in a fixed cell, 4 runs (cell with vacuum): from 37 s (44 atoms, 36 k-points, 8 steps) to 5.8 min (66 atoms, 36 k-points, 12 steps) on 16 vCPUs (AMD EPYC), summing to 12 min.", "r²SCAN single point, 7 runs: from 25 s (44 atoms, 64 k-points, cell with vacuum) to 3.5 min (66 atoms, 64 k-points, cell with vacuum) on 16 vCPUs (AMD EPYC), summing to 10 min.", "r²SCAN single point with band energies, 2 runs (66 atoms, cell with vacuum): 2.5 min (48 k-points, bands at 14 k-points) and 5.2 min (64 k-points, bands at 20 k-points) on 16 vCPUs.", "Together these used 11 vCPU-hours.", "These runs were for 4 cuts of its faces together."]}}